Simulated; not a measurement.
{"film": "amorphous Ga–Zn oxide (Ga:Zn = 1:2)", "defect": "one H in an oxygen vacancy", "series": "Single H atoms in oxygen vacancies in amorphous Ga–Zn oxide (Ga:Zn = 1:2), from site to site", "method": "Plane-wave PAW DFT in our DFT code, at the one k-point (¼, ¼, ¼) and at the film's own fixed lattice. r²SCAN found the structures, with the middle of a smooth cutoff at 330 eV in the searches and then at 540 eV. HSE06, DD-PBE0 and HISS are single points at those structures, at 510 eV. DD-PBE0 has 1/ε∞ = 0.302 of exact exchange, by the film's calculated ε∞, and HISS is a double range-separated hybrid. An even number of electrons was relaxed without spin, and then tested for a lower magnetic state in r²SCAN, but in the hybrids only at saddles with a narrow gap. \"HSE06, relaxed\" is no single point, but has each structure converged again in HSE06. At each charge DFT relaxed starting structures about the site, and for a full shell that stayed there a learned potential proposed more. The lowest form at the site was taken, which needn't be the lowest in the cell. Where hops were searched, it then settled, step by step, into any lower minimum that it reaches with its electrons kept, either over less than 0.2 eV or, if that minimum is no hop away, by a way no higher than its lowest hop. Values are for the settled form unless they say otherwise. Only forms with the H on metal were searched, and a hydroxyl beside trapped electrons may lie lower. Further electrons count as the defect's if a metal within 4.2 Å of the H has a good share of them, so their trap may be a new bond beside it. Some starts at −1 moved metals or an O by 1 to 3 Å to make room for one, and how fast such a form arises is unknown. The learned potential followed up only the first round of those starts, and only where that gave a new or lower form. A formation energy has the Fermi level at the conduction edge, counts O from ½O₂ and H from ½H₂ at rest, and has Kumagai and Oba's correction for a charge's images. A level (q/q′) is the Fermi level at which those charges tie. Levels are counted from the same method's conduction edge in the perfect cell, with its atoms at rest, so a negative one is in the gap and a positive one in the band. That edge is at Γ, from a 2×2×2 mesh. Electrons that spread over more than a quarter of the atoms are the band's, and give no value. Atoms' shares and charges, lengths and harmonic wavenumbers are r²SCAN's. A free energy adds the ideal gas and three modes for each atom that comes or goes, and no other change in the film's vibrations or edges. To see whether the glass itself had relaxed, each full shell's form was undone, with any missing O put back in the best of up to 25 holes. A form one hop away wasn't, and may include such a gain. It's the end of one of the lowest few hops, and others may end lower. In, Ga and Zn count as bonded to O within 2.65, 2.35 and 2.5 Å, and to H within 2.45, 2.2 and 2.25. A bond to O is broken or made if it passes that by 0.15 Å on both sides. Coordinates are in Å from the O, the vacant site, the H or the middle of two H.", "film's_making": "The film is modelled by 7 cubic, periodic and stoichiometric cells of 156 atoms, with no surface and no hydrogen of their own. A learned potential cooled each from a melt, at 30 K/ps from 1,900 to 700 K, at no pressure. Most compositions were cooled more slowly, but those like this one then tend to crystallise. 1 more of this film's cells was dropped for beginning to crystallise. r²SCAN relaxed the cells to zero pressure, though a cube keeps a shear stress of about 1 GPa, and aged them: it put a vacancy (neutral, and +2) or a proton at each O, or a hydride beside each metal atom, relaxed, undid that and relaxed again, and kept any form that was over 0.04 eV lower with no O–O or metal–metal bond. A wider search can still find lower ones. A sputtered or ALD film isn't made so, and its structure may differ.", "known_errors": "At 34 sites r²SCAN's search was repeated with twice the effort and another seed. Of their 60 forms, 49 kept their energy within 0.05 eV. Seven came out lower, by up to 0.4 eV (about 30% of r²SCAN's gap), and four higher, by up to 0.75. Forms in five compositions were relaxed again in cells eight times as large, in r²SCAN at the lower cutoff and with no new search. Some bare vacancies then gave their electrons to the band, and fell by 0.4 to 1.5 eV (30% of r²SCAN's gap or more), so the small cell can hold forms that a film wouldn't. They were all three neutral ones whose filled level lay within 0.3 eV of the conduction edge, three of 13 from there to 0.7, and seven of nine at +1 within 0.6, but none of 13 deeper forms. With electrons kept at the defect, 39 levels moved by 0.05 eV (root mean square; 4% of that gap), and 81 formation energies by 0.06, but 20 others, in which more than five atoms move over 0.5 Å, by 0.18 (15%). At the same structures, 16 r²SCAN levels differed in VASP by 0.04 eV, and 40 formation energies by 0.07 (root mean squares; 3 and 5% of the gap). From each method's conduction edge, 29 levels lay on average 0.57 eV higher in r²SCAN than in the RPA with G₀W₀'s edge, and 0.40 higher in HSE06 (19 and 14% of G₀W₀'s gap). DD-PBE0's and HISS's differed from the RPA's by 2 and 5% of it (root mean squares), though their gaps are 17% wider. Those tests were made before starts that rearrange the film were added at −1. With about twice the starts, that form's energy then stayed within 0.05 eV at 11 of 16 sites, fell at two, by up to 0.7 eV (about half of r²SCAN's gap), and rose at three, by up to 0.5. In cells eight times as large, 20 forms with two electrons trapped beside one H were relaxed again too. Five of the nine whose filled level lay over r²SCAN's conduction edge or within 0.3 eV of it gave them to the band, but none of 11 deeper ones. With their electrons kept, their levels moved by 0.05 eV (root mean square; 3% of r²SCAN's gap). ", "lab_check": "We found no measured thermodynamic level or formation energy of this defect in an amorphous film, so those and their trends with composition are unchecked. In crystalline ZnO, r²SCAN makes H on an O site a shallow donor, as is observed. Five of hydrogen's harmonic wavenumbers in crystalline ZnO and In₂O₃ were 5.3% from measured ones in r²SCAN (root mean square, with the stretches' anharmonicity taken out), which just misses our bar of 5%. This defect's two were 8% low and 5% high. HSE06's gap of amorphous InGaZnO₄ is 21% under measured ones, and DD-PBE0's and HISS's are 8 to 9% over.", "cell": {"atoms": "Ga24 Zn48 O84", "side_Å": 12.45, "film's_density_g/cm³": 5.14}, "site": "cell 2, site 131 (Ga2Zn), an O that was chosen at random, apart from its cell's others", "that_O_in_the_perfect_film": {"its_metals_(and_how_many_O_each_has)": "Ga at 1.83 Å (4 O), Ga at 1.85 Å (4 O), Zn at 1.99 Å (5 O)", "Bader_charge_e": -1.33, "electron's_potential_energy_over_the_mean_at_O_eV": -0.39, "atoms_within_3.5_Å_xyz": "O 0.00 0.00 0.00; Ga 1.71 0.39 0.52; Ga -1.42 0.68 0.96; Zn -0.63 -1.55 -1.09; Zn 0.57 0.75 -2.36; O 2.17 1.24 -1.10; O -2.23 1.90 -0.07; O 1.33 -2.39 -1.19; O -0.73 1.48 2.49; O -2.47 -0.75 1.53; O -2.47 -1.06 -1.44; O 2.61 -0.90 1.35; O 2.04 2.04 1.32; O -0.83 -3.04 0.36; O -0.08 -0.96 -3.08; O -0.69 2.17 -2.66"}, "cell's_gap_eV": {"r²SCAN": 1.56, "HSE06": 2.76, "DD-PBE0": 3.97, "HISS": 3.69, "HSE06, relaxed": 2.79}, "calculated_static_permittivity_in_the_correction": 10.6, "charges": [{"charge": "+1", "starting_structures": "28", "hydrogen_is": "H on metal", "hydrogen": [{"nearest_O_Å": 2.84, "its_metals": "Ga at 1.65 Å (3 O), Zn at 1.85 Å (4 O)", "Bader_charge_e": -0.46}], "from_the_chosen_site_Å": 0.2, "film's_change": {"furthest_move": "Ga by 1.36 Å", "move_over_0.5_Å": "1 Ga, 3 Zn and 3 O", "bonds_broken": "2 Zn–O", "bonds_made": "1 Ga–O and 3 Zn–O"}, "atoms_within_3.5_Å_xyz": "H 0.00 0.00 0.00; Ga -1.18 0.67 0.94; Zn -0.48 -1.46 -1.03; Zn 0.82 0.87 -2.27; O -2.05 1.97 0.06; O -2.32 -0.68 1.50; O -2.31 -0.97 -1.43; O -0.50 1.49 2.44; O 1.43 -2.28 -1.16; O 2.50 1.36 -0.95; O -0.71 -2.99 0.37; O 0.12 -0.80 -3.02; O 2.87 -0.74 1.36; O -0.48 2.35 -2.36; Ga 3.16 0.93 0.80; Zn -1.47 -2.32 2.10", "H's_wavenumbers_cm⁻¹": [1550, 948, 610], "formation_energy_eV": {"r²SCAN": 3.76, "HSE06": 3.87, "DD-PBE0": 4.44, "HISS": 4.54, "HSE06, relaxed": 3.89}, "of_which_the_images'_correction_in_r²SCAN_eV": 0.13, "to_add_for_a_free_energy_eV": {"note": "Those two gases can't be in equilibrium together. In H₂, water sets a far lower potential for O, which wasn't calculated."}}, {"charge": "0", "starting_structures": "11, of which 7 gave electrons to the conduction band", "hydrogen_is": "H on metal", "hydrogen": [{"nearest_O_Å": 2.699, "its_metals": "Ga at 1.58 Å (3 O)", "Bader_charge_e": -0.44}], "trapped_electrons": {"of_the_highest_filled_level": "Ga with 3 O has 24% (and gains 0.50 e), Zn with 4 O has 12% (and gains 0.19 e)", "closest_of_those_metals": "Ga–Zn at 2.77 Å, against 3.13 in the perfect film"}, "from_the_chosen_site_Å": 1.21, "film's_change": {"furthest_move": "O by 1.17 Å", "move_over_0.5_Å": "5 O, 4 Zn and 1 Ga", "bonds_broken": "2 Ga–O and 5 Zn–O", "bonds_made": "6 Zn–O"}, "trapped_electrons'_Kohn–Sham_level_eV": {"r²SCAN": -0.34, "HSE06": -1.0, "DD-PBE0": -2.08, "HISS": -1.62, "HSE06, relaxed": -0.99}, "formation_energy_eV": {"r²SCAN": 5.52, "HSE06": 5.48, "DD-PBE0": 5.54, "HISS": 5.82, "HSE06, relaxed": 5.47}}, {"charge": "−1", "starting_structures": "90, of which 34 gave electrons to the conduction band, 5 trapped their charge elsewhere in the film and 15 went to another place or bonding", "hydrogen_is": "H on metal", "hydrogen": [{"nearest_O_Å": 2.684, "its_metals": "Ga at 1.63 Å (3 O), Zn at 1.79 Å (4 O)", "Bader_charge_e": -0.47}], "trapped_electrons": {"of_the_highest_filled_level": "Ga with 3 O has 21% (and gains 0.84 e), Zn with 3 O has 16% (and gains 0.39 e)", "closest_of_those_metals": "Ga–Zn at 2.55 Å, against 3.26 in the perfect film"}, "from_the_chosen_site_Å": 0.32, "film's_change": {"furthest_move": "O by 2.26 Å", "move_over_0.5_Å": "2 O, 2 Zn and 2 Ga", "bonds_broken": "1 Ga–O and 2 Zn–O", "bonds_made": "1 Ga–O and 3 Zn–O"}, "atoms_within_3.5_Å_xyz": "H 0.00 0.00 0.00; Ga -1.16 0.79 0.82; Zn -0.45 -1.36 -1.07; O 2.10 1.41 -0.90; Zn 0.90 0.90 -2.38; Ga 2.61 0.43 0.80; O -2.30 -0.55 1.47; O -1.92 2.03 -0.24; O -2.31 -0.92 -1.42; O 1.53 -2.17 -1.15; O -0.55 1.65 2.32; O -0.65 -2.88 0.32; O 0.14 -0.80 -3.02; Zn -1.41 -2.17 2.03", "H's_wavenumbers_cm⁻¹": [1657, 1024, 616], "trapped_electrons'_Kohn–Sham_level_eV": {"r²SCAN": -1.13, "HSE06": -1.91, "DD-PBE0": -3.01, "HISS": -2.56, "HSE06, relaxed": -1.92}, "formation_energy_eV": {"r²SCAN": 5.08, "HSE06": 4.8, "DD-PBE0": 4.43, "HISS": 5.0, "HSE06, relaxed": 4.76}, "of_which_the_images'_correction_in_r²SCAN_eV": 0.1, "to_add_for_a_free_energy_eV": {"note": "Those two gases can't be in equilibrium together. In H₂, water sets a far lower potential for O, which wasn't calculated."}}], "level_(+1/−1)_from_the_conduction_edge_eV": {"r²SCAN": 0.66, "HSE06": 0.46, "DD-PBE0": -0.01, "HISS": 0.23, "HSE06, relaxed": 0.44}, "stable_charge_at_the_conduction_edge,_before_any_hop": {"r²SCAN": "+1", "HSE06": "+1", "DD-PBE0": "−1", "HISS": "+1", "HSE06, relaxed": "+1"}, "those_methods_agree_on_it": false, "formation_energy_of_this_site's_vacancy_with_no_H,_before_any_settling_elsewhere,_by_charge_eV": {"+2": {"r²SCAN": 5.03, "HSE06": 5.44, "DD-PBE0": 6.57, "HISS": 6.62, "HSE06, relaxed": 5.46}, "0": {"r²SCAN": 4.0, "HSE06": 3.85, "DD-PBE0": 3.97, "HISS": 4.29, "HSE06, relaxed": 3.85}}, "energy_of_filling_it_from_H₂,_for_each_H,_with_electrons_at_the_conduction_edge_eV": {"from charge 0 to +1": {"r²SCAN": -0.25, "HSE06": 0.02, "DD-PBE0": 0.47, "HISS": 0.24, "HSE06, relaxed": 0.04}, "from charge +2 to +1": {"r²SCAN": -1.28, "HSE06": -1.57, "DD-PBE0": -2.13, "HISS": -2.08, "HSE06, relaxed": -1.57}}, "notes": ["At charge +1, the film doesn't go back once the defect is undone, but in r²SCAN stays 0.07 eV over where it began.", "At charge 0, in r²SCAN, the highest filled level lies over the conduction edge or within 0.6 eV of it, so in a larger cell the band may take its electrons.", "At charge −1, a start in which the vacancy or its H went to another place or bonding lay 0.7 eV lower in the search."], "note_on_the_runs": "A run of rough relaxations has up to four, with the time of all and the steps of the longest.", "run_times": ["rough r²SCAN relaxations of a search, in our DFT code, 82 runs (156 atoms): 60 to 3,009 s each on 4 vCPUs (AMD EPYC, AMD EPYC 9755, Intel Xeon).", "relaxations with a learned potential, and not DFT (156 atoms): 5 s on one shared H100.", "r²SCAN relaxation and single point, in our DFT code, 6 runs (156 atoms): 267 to 517 s each on 8 vCPUs (AMD EPYC 9755, Intel Xeon).", "single points in HSE06, DD-PBE0, HISS, with the search for lower states, in our DFT code, 4 runs (156 atoms): 38 to 103 s each on one H100.", "HSE06 relaxation and single point, in our DFT code, 4 runs (156 atoms): 20 to 46 s each on one H100.", "r²SCAN force constants by finite differences, in our DFT code, 3 runs (156 atoms): 196 to 504 s each on 8 vCPUs (AMD EPYC, AMD EPYC 9755, Intel Xeon).", "the molecule O₂ in each method, in our DFT code (2 atoms): 43 s on one H200.", "the molecule H₂ in each method, in our DFT code (2 atoms): 42 s on one H200.", "single points in HSE06, DD-PBE0, HISS, with the search for lower states, in our DFT code (156 atoms): 1,598 s on 16 vCPUs (Intel Xeon).", "HSE06 relaxation and single point, in our DFT code (156 atoms): 1,850 s on 16 vCPUs (Intel Xeon).", "single points in r²SCAN, HSE06, DD-PBE0, HISS, with the search for lower states, in our DFT code (156 atoms): 100 s on one H100.", "single points in HSE06, with the search for lower states, in our DFT code (156 atoms): 37 s on one H100."]}